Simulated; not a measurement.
{"formula": "Rb3V2Br9", "space_group": "P6_3/mmc", "property": "Bader charges", "method": {"name": "r²SCAN+U+rVV10 (U = 1 eV on V), with Bader's analysis of the density", "program": "our DFT code", "known_error": "In our tests on over 100 crystals, our DFT code's and VASP's mean charges of an element differed by 0.01 e in the median, and by about 0.3 e at most, in perchlorates, where our DFT code's match a calculation with all the electrons."}, "notes": ["A Bader charge is not an oxidation state: in a salt it's usually smaller, and in an alloy it also counts how the atoms share the space.", "Our own script averages the atoms' charges, and gives any maximum of the density on a bond between two like atoms of a non-metal or metalloid to those atoms.", "The remaining notes are on the crystal's structure and ground state.", "In our tests on five chlorides and bromides, the gap in r²SCAN with a U was up to 1.5 eV too narrow.", "r²SCAN+U+rVV10 can choose the wrong magnetic order, or give one to a crystal that really has none."], "caution": "The crystal's structure or ground state is in some doubt; see the notes after the results.", "structure": {"cell": {"a": 7.358, "c": 18.409}, "sites": [["Rb", "2b", 0, 0, 0.25], ["Rb", "4f", "1/3", "2/3", 0.0733], ["V", "4f", "1/3", "2/3", 0.6572], ["Br", "6h", 0.5072, 0.0144, 0.25], ["Br", "12k", 0.1688, 0.3376, 0.5874]], "relaxed_in": "r²SCAN+U+rVV10 (U = 1 eV on V)", "starting_structure": "a calculated one from the Materials Project"}, "values": {"mean_charges_e": {"Rb": 0.87, "V": 1.62, "Br": -0.65}, "mean_basin_volumes_Å3": {"Rb": 28.7, "V": 10.2, "Br": 36.1}}, "ground_state": {"method": "r²SCAN+U+rVV10", "program": "our DFT code", "energy_above_hull_meV_per_atom": 0, "magnetic_order": "ferromagnetic", "kind_of_order_is_decided_in_this_method": false}, "notes_on_the_results": {"notes": ["The remaining notes are on the crystal's structure and ground state.", "The magnetic order is undecided, since the lowest states are too close to rank with confidence.", "The gap depends on the order: in r²SCAN+U+rVV10 and on the same k-points, another state, with opposed spins and no net moment, has a gap that is 0.22 eV wider."]}, "run_times": {"this_property": ["Our DFT code, r²SCAN+U+rVV10 single point with Bader charges (28 atoms, 72 k-points, spin-polarised): 61 s on 16 vCPUs (AMD EPYC)."]}}